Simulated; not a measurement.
{"formula": "HgIn4Br4", "space_group": "C2/m", "property": "refractive index and optical absorption", "method": {"name": "r²SCAN+rVV10 by independent particles, moved to HSE06's gap, without excitons, local fields, phonons or spin–orbit coupling", "program": "dft", "known_error": "In our tests on 54 crystals with direct gaps over 1.2 eV, it missed the refractive index measured below the gap by 3% on average, while Abbe numbers were about a quarter too high, and absorption near the edge was often only half the measured."}, "notes": ["If p, d or f levels of Hg form a band edge, spin–orbit coupling mixes them, which can shrink the spread between polarisations.", "The onsets share the error of HSE06's gap. In our tests on 31 oxides and halides of Zn, Cd, Ga, In, Ge, Sn or Sb, HSE06's gap was nearly always narrower than the measured one, by 0.55 eV on average.", "Coordinates of k are in the reciprocal axes of the conventional cell.", "The remaining notes are on the crystal's structure and ground state.", "The gap in r²SCAN+rVV10 is typically 20 to 30% too narrow, by our tests."], "caution": "The crystal's structure or ground state is in some doubt; see the notes after the results.", "structure": {"cell": {"a": 13.72, "b": 6.222, "c": 9.308, "beta": 130.37}, "sites": [["Hg", "2a", 0, 0, 0], ["In", "4i", 0.1217, 0, 0.4105], ["In", "4i", 0.2999, 0, 0.2204], ["Br", "4i", 0.1683, 0, 0.7919], ["Br", "4i", 0.4563, 0, 0.7036]], "relaxed_in": "r²SCAN+rVV10", "starting_structure": "a calculated one from the Alexandria database"}, "values": {"refractive_index_at_long_wavelengths": 2.8, "electronic_permittivity": 7.89, "refractive_index_at_589_nm": 3.59, "refractive_index_at_589_nm_by_polarisation": {"along b": 2.73, "at 10° from a": 3.71, "nearly perpendicular to the ab plane": 4.33}, "birefringence_at_long_wavelengths": 0.533, "birefringence_at_589_nm": 1.6, "abbe_number": null, "onset_of_direct_absorption_at_1_per_μm_eV": 1.62, "onset_above_band_gap_eV": 0.04, "onset_of_direct_absorption_at_10_per_μm_eV": 2.02, "direct_absorption_at_589_nm_per_μm": 15, "efficiency_of_an_ideal_solar_cell_0.5_μm_thick_by_direct_absorption_percent": 29.0}, "ground_state": {"method": "r²SCAN+rVV10", "program": "dft", "energy_above_hull_meV_per_atom": 84, "magnetic_order": "none"}, "notes_on_the_results": {"notes": ["Every transition is moved up by 0.26 eV, which makes the least direct gap 1.61 eV, as in HSE06. The band gap in HSE06 is 1.58 eV, and without phonons nothing is absorbed between the two.", "The transition across r²SCAN+rVV10's least direct gap, at a point near k = (0.23, 0.41, 0.23), is allowed: its Kane energy 2|p|²/m is 1.59 eV, as a mean over polarisations.", "Some polarisation reaches 1 per μm at 1.61 eV, and at 1.82 eV all of them do, a spread of 0.20 eV. The first polarisation lies nearly perpendicular to the ab plane and the last at 10° from a, 89° apart.", "Up to 9 eV, the mean ε₂, smoothed by 0.1 eV, has peaks of 10 at 2.8 eV and 8.4 at 4.8 eV.", "Light of 589 nm lies above the direct gap, so the index there is the real part of a complex one, which we haven't tested and which can change fast with the wavelength. The mean index doesn't rise from 656 nm to 486, where it is 3.43 and 3.37, so it has no Abbe number.", "The mean indices, the absorption, its onsets and the efficiency are from n and k averaged over the three principal polarisations, whose permittivities are the eigenvalues of the complex tensor. The electronic permittivity is the mean of those eigenvalues in the static limit, and so needn't be the mean index squared. At 589 nm the three polarisations have indices of 2.73, 3.72 and 4.33, and coefficients 4πk/λ of 5.1, 7.0 and 34 per μm. The onsets that are given for single polarisations are for linear ones, which needn't be these. Where the polarisations differ much, a real film or powder can be far from their mean, depending on its grains' size and orientation.", "Sunlight (AM1.5G) offers 26.3 mA/cm² above the band gap of 1.58 eV, of which a film 500 nm thick on a mirror, with no reflection at its front, absorbs 24.6. With only the radiative loss of a perfect absorber with that gap, a film's efficiency would be 29.0%.", "Spin–orbit coupling, which is left out, narrows the band gap by 0.05 eV, but hardly changes the least direct one.", "The remaining notes are on the crystal's structure and ground state.", "The crystal's relaxation moved far from the starting structure."]}, "run_times": {"this_property": ["HSE06 single point with band energies (9 atoms, 60 k-points, bands at 11 k-points): 23 s on 16 vCPUs (Intel Xeon).", "r²SCAN+rVV10 single point with independent-particle optics (9 atoms, 60 k-points, 30-point k-mesh for the optics, 103 bands, k·p interpolation between the k-points): 98 s on 4 vCPUs (Intel Xeon).", "r²SCAN+rVV10 single point with independent-particle optics (9 atoms, 60 k-points, 1 k-point for the optics, 16 empty bands): 38 s on 4 vCPUs (Intel Xeon).", "Together these used 15 vCPU-minutes."]}}